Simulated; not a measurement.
{"material": "amorphous W₄₅Al₂₅Hf₁₅Si₁₅", "nominal_atomic_percent": {"Al": 25.0, "Hf": 15.0, "Si": 15.0, "W": 45.0}, "how_its_cells_were_made": "The learned potential PET-MAD-S 1.6 cooled 6 melts of about 100 atoms (starting temperature 3100 to 3400 K) at 34 to 37 K/ps, with its pressure corrected to DFT's, to 45% of their starting temperature, and then to 300 K in a few ps. VASP, in r²SCAN at one k-point, without spin, then relaxed each glass's atoms and volume at 0 K. So fast a quench leaves more disorder than a real glass has, and the composition may really crystallise or unmix.", "cell": "Number 4 of 6. One cell's values scatter about the glass's.", "atoms_in_the_cell": {"Al": 26, "Hf": 15, "Si": 15, "W": 46}, "structure": {"method": "A learned potential's quench, relaxed in r²SCAN by VASP.", "cubic_cell_side_angstrom": 11.863, "positions_angstrom": {"Al": [[7.87, 8.83, 10.82], [1.75, 9.0, 3.05], [3.27, 9.92, 5.54], [4.79, 3.1, 9.25], [9.01, 1.45, 11.78], [9.74, 4.6, 2.37], [6.13, 6.09, 3.75], [1.69, 10.62, 1.22], [3.05, 3.97, 2.87], [3.78, 7.82, 9.08], [0.26, 0.82, 4.16], [0.01, 9.41, 10.13], [3.93, 8.91, 1.48], [11.37, 7.55, 6.66], [10.88, 1.96, 9.86], [2.15, 6.48, 2.63], [7.95, 4.82, 8.82], [4.41, 1.54, 2.99], [2.33, 2.62, 10.04], [10.17, 9.4, 0.5], [4.36, 7.7, 6.58], [6.02, 0.58, 8.13], [4.98, 5.11, 10.92], [9.9, 11.38, 5.13], [11.52, 5.74, 0.67], [0.14, 2.82, 0.2]], "Hf": [[2.17, 4.71, 0.32], [4.9, 0.59, 5.55], [9.73, 11.16, 9.82], [6.82, 7.5, 8.25], [1.07, 11.78, 9.19], [11.34, 7.26, 3.36], [2.9, 9.8, 10.77], [5.64, 10.57, 3.04], [11.09, 4.87, 7.73], [10.1, 6.94, 10.11], [4.35, 2.72, 0.45], [8.8, 0.22, 2.61], [0.24, 9.83, 5.1], [7.01, 4.37, 1.61], [9.47, 4.2, 11.13]], "Si": [[2.11, 0.68, 11.54], [0.74, 2.24, 8.1], [3.04, 7.19, 11.74], [4.32, 3.39, 6.3], [7.51, 10.87, 4.9], [6.61, 5.4, 6.45], [9.24, 8.7, 8.3], [6.81, 8.44, 4.41], [9.18, 3.36, 6.73], [10.44, 5.01, 4.86], [2.81, 5.19, 9.57], [7.67, 10.33, 1.1], [5.52, 10.29, 0.0], [7.04, 1.94, 3.41], [11.01, 1.45, 2.03]], "W": [[1.7, 0.17, 6.35], [4.36, 0.57, 10.28], [5.39, 7.83, 11.17], [1.57, 9.17, 7.83], [8.11, 10.9, 7.45], [9.13, 6.91, 1.07], [6.69, 7.95, 1.69], [1.15, 7.08, 10.12], [2.62, 11.56, 3.65], [2.47, 2.3, 4.87], [6.52, 3.03, 7.23], [1.79, 1.65, 1.99], [0.01, 2.87, 5.79], [3.69, 10.76, 7.99], [0.43, 4.51, 10.03], [1.11, 5.17, 5.04], [4.68, 5.44, 7.92], [9.81, 2.4, 4.19], [8.36, 1.89, 8.89], [6.85, 2.94, 10.79], [6.43, 0.87, 0.99], [5.41, 3.62, 4.11], [5.72, 9.95, 9.36], [3.37, 1.51, 7.74], [10.51, 1.02, 7.25], [9.0, 8.8, 5.81], [3.93, 11.75, 1.13], [2.17, 4.01, 7.33], [1.91, 7.6, 5.2], [8.97, 9.37, 3.15], [7.16, 11.82, 10.47], [4.61, 5.98, 1.58], [8.97, 6.3, 6.61], [0.27, 3.64, 2.97], [7.38, 6.09, 11.24], [11.39, 10.62, 2.58], [11.56, 11.73, 0.0], [3.76, 5.57, 5.07], [0.75, 8.18, 0.63], [4.34, 8.0, 3.92], [8.66, 6.73, 3.73], [1.95, 6.53, 7.55], [7.94, 4.22, 4.65], [11.01, 10.32, 7.5], [7.96, 1.3, 5.88], [5.89, 9.81, 6.51]]}}, "density": {"method": "The volume that VASP's r²SCAN gave after the learned potential's quench.", "known_error": "Against 31 measured amorphous metals it was 3% high on average, and its root-mean-square error in a change was 9%.", "g_per_cm3": 12.2}, "resistivity": {"method": "Calculated by the Kubo–Greenwood formula, in r²SCAN without spin, by our plane-wave PAW DFT code, at 500 eV on a shifted 3×3×3 mesh. The formula's delta function is broadened to a half-width of 0.1 eV at 1/e of its height. The conductivity is averaged over the axes. The structure is VASP's relaxed one, with no thermal motion, so the temperature enters only by the Fermi function. Spin–orbit coupling, localisation beyond the cell, and a real sample's impurities, voids and surfaces are left out.", "known_error": "It narrowly missed our bar on 93 measured amorphous metals with under 40% of Mn, Fe and Co. It was about 10% low on average, and the root-mean-square error of the logarithm was 26% (32% among films), against 53% for one constant. By a split made afterwards, the 71 that are based on transition metals give 21% against 28%, with 83% of clearly different pairs in the right order, where our bar is 85%. All ten that measure over 300 µΩ cm came out at 0.4 to 0.7 of that. Only one of the 93 held nitrogen, and none was a boride or phosphide of an early transition metal.", "at_300_k_microohm_cm": 202.0, "at_other_broadenings_microohm_cm": {"0.05 eV": 236.0, "0.2 eV": 195.0, "0.4 eV": 190.0}, "notes_on_the_results": {"cautions": ["The ten checked alloys that were calculated at over 200 µΩ cm came out at 0.5 to 1.4 of their measured values, and mostly too low."]}}, "density_of_states": {"method": "Our sums over the same levels, in r²SCAN without spin, by our plane-wave PAW DFT code, each broadened by exp(−x²/s²) with s = 0.15 eV, and counting both spins.", "known_error": "It wasn't checked against measurements. A measured Sommerfeld coefficient is larger than the bare one, by the electrons' coupling to vibrations and spins.", "at_the_fermi_level_per_ev_and_atom": 0.49}, "run_times": ["r²SCAN ground state and Kubo–Greenwood sums in our DFT code (102 atoms): 297 s on 16 vCPUs (AMD EPYC)."]}